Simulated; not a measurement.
{"formula": "W2Mn3Si", "space_group": "P6_3/mmc", "property": "magnetic moments under pressure", "method": {"name": "r²SCAN, from cells of slightly less and more volume with the shape and atoms relaxed, at 0 K", "program": "dft", "known_error": "In our tests of r²SCAN on three strongly magnetic metals, the net moment's fall with pressure was within 12% of the measured one in two of them, but three times too small in YFe₂, and in 29 crystals whose d ln m/d ln V was 1 or more, another meta-GGA found no magnetic order in half, and typically differed by a factor of two in the rest."}, "notes": ["r²SCAN can give V, Cr or Mn moments that are too large, or that the real metal lacks, and may then make it far too soft. In one test, on ten metals in which a third or more of the atoms were of those elements and had at least 1 μB, three bulk moduli were 24 to 43% below the measured ones, and the rest within 18%.", "The values leave out spin–orbit coupling.", "The remaining notes are on the crystal's structure and ground state.", "r²SCAN can give a metal moments that are too large, or that the real one lacks, and can choose the wrong order."], "structure": {"cell": {"a": 4.759, "c": 7.762}, "sites": [["W", "4f", "1/3", "2/3", 0.0624], ["Mn", "6h", 0.8294, 0.6588, 0.25], ["Si", "2a", 0, 0, 0]], "relaxed_in": "r²SCAN", "starting_structure": "a calculated one from the Materials Project"}, "values": {"log_moment_slope_with_log_volume": 2.03, "hydrostatic_bulk_modulus_GPa": 252}, "ground_state": {"method": "r²SCAN", "program": "dft", "energy_above_hull_meV_per_atom": 48, "magnetic_order": "antiferromagnetic"}, "notes_on_the_results": {"notes": ["With 2% less and more volume (steps of 0.02 in ln V), and the shape and atoms relaxed, in the same magnetic order, the pressure changes by +5.30 and −4.78 GPa, which is a bulk modulus of 252 GPa. Each 1% of volume changes a by 0.33% and c by 0.34%.", "The integral of the spin density's size, which is 1.09 μB per atom, changes by −3.94% when squeezed and by +4.16% when stretched, so d ln m/d ln V is 2.03."]}, "run_times": {"this_property": ["r²SCAN relaxation in a fixed cell, 5 runs (12 atoms, 847 k-points, spin-polarised): from 26 s (1 step) to 52 s (3 steps) on 16 vCPUs (Intel Xeon), summing to 3.4 min."]}}